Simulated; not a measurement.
{"formula": "CoAuSb6", "space_group": "C2/m", "property": "Mössbauer parameters", "of": {"nucleus": "121Sb"}, "method": {"name": "r²SCAN+rVV10", "program": "dft", "known_error": "In our tests its isomer shifts missed 16 measured ones by 0.5 mm/s on average, and its quadrupole couplings missed 83 measured ones of various elements, three of them Sb's, by 10% in the median."}, "notes": ["The parameters are for atoms at rest. Velocities are for the γ ray of 37.13 keV. The coupling is eQVzz, for the ground level's tabulated quadrupole moment Q of −543 mb (Stone, IAEA, INDC(NDS)-0833, 2021). A site's number counts its element's sites in the structure's order.", "The hyperfine field rests on the calculated magnetic order, leaves out its orbital and dipolar parts, and isn't given as a value. At Sb in Pd₂MnSb it was 15% too large (Phys. Rev. C 13, OSTI 7362589).", "The isomer shift is against InSb, from the density at the nucleus by a straight line that is fitted to the measured shifts of 16 sites. In our tests that line put InSb itself at +0.47 mm/s, and not at zero. How well it ranks similar crystals hasn't been tested.", "Spin–orbit coupling is left out, which can move the gradients at and beside Au and Sb. In our tests it moved some heavy elements' by next to nothing, and Bi's in Bi₂Se₃ by over half.", "The gradients are those of the magnetic state, whose order, uneven filling of the orbitals or slight distortion can give a site a gradient or an asymmetry that the structure's symmetry forbids.", "The remaining notes are on the crystal's structure and ground state.", "r²SCAN puts the magnetic metals Cr, Fe and Co too low in energy beside many of their compounds, so one that has been made can seem unstable, most of all where that element is among its competing phases."], "caution": "Some of these results are doubtful; see the notes after them.", "structure": {"cell": {"a": 13.199, "b": 9.315, "c": 9.394, "beta": 134.43}, "sites": [["Co", "4e", 0.25, 0.25, 0], ["Au", "4f", 0.25, 0.25, 0.5], ["Sb", "4i", 0.143, 0, 0.2919], ["Sb", "4i", 0.1718, 0, 0.0126], ["Sb", "8j", 0.0156, 0.345, 0.8588], ["Sb", "8j", 0.1539, 0.1582, 0.6698]], "relaxed_in": "r²SCAN+rVV10", "starting_structure": "a calculated one from the Alexandria database"}, "values": {"sites": {"Sb1": {"isomer_shift_mm_per_s": -1.85, "quadrupole_coupling_mm_per_s": 1.69, "Vzz_1e21_V_per_m2": -3.85, "asymmetry": 0.3, "Vzz_axis": "at 59° to its shortest bond (to Au)", "contact_hyperfine_field_T": null}, "Sb2": {"isomer_shift_mm_per_s": -1.21, "quadrupole_coupling_mm_per_s": 9.13, "Vzz_1e21_V_per_m2": -20.8, "asymmetry": 0.48, "Vzz_axis": "along b", "contact_hyperfine_field_T": null}, "Sb3": {"isomer_shift_mm_per_s": -1.56, "quadrupole_coupling_mm_per_s": 5.98, "Vzz_1e21_V_per_m2": -13.6, "asymmetry": 0.39, "Vzz_axis": "towards a neighbouring Co", "contact_hyperfine_field_T": null}, "Sb4": {"isomer_shift_mm_per_s": -1.5, "quadrupole_coupling_mm_per_s": 5.48, "Vzz_1e21_V_per_m2": -12.5, "asymmetry": 0.51, "Vzz_axis": "towards a neighbouring Co", "contact_hyperfine_field_T": null}}, "mean_isomer_shift_mm_per_s": -1.53}, "ground_state": {"method": "r²SCAN+rVV10", "program": "dft", "energy_above_hull_meV_per_atom": 77, "magnetic_order": "ferromagnetic", "kind_of_order_is_decided_in_this_method": false}, "notes_on_the_results": {"notes": ["At Sb1, a coarser mesh of k-points changes the quadrupole coupling by 0.12 mm/s.", "At Sb1 the calculation gives a contact hyperfine field of +5.2 T, counted as positive along the crystal's net spin moment.", "At Sb2 the calculation gives a contact hyperfine field of +33.2 T, counted as positive along the crystal's net spin moment.", "At Sb3 the calculation gives a contact hyperfine field of +21.6 T, counted as positive along the crystal's net spin moment.", "At Sb4 the calculation gives a contact hyperfine field of +21.2 T, counted as positive along the crystal's net spin moment.", "By Löwdin's projections, Sb2's valence shell holds 1.74 s and 3.27 p electrons, of which the p orbital along the axis of Vzz holds 1.23 electrons, and the two across it 1.02 each on average; Sb3's valence shell holds 1.76 s and 3.29 p electrons, of which the p orbital along the axis of Vzz holds 1.17 electrons, and the two across it 1.06 each on average; Sb4's valence shell holds 1.76 s and 3.30 p electrons, of which the p orbital along the axis of Vzz holds 1.17 electrons, and the two across it 1.06 each on average. These counts move charge from anions to cations, so they compare only between sites with like neighbours, and to about 0.03 electron. In our tests such counts followed large changes of a gradient, but not always those of about 10%. In a few test crystals an s electron was worth about −19 mm/s of shift, and a p electron +1.", "The remaining notes are on the crystal's structure and ground state.", "The magnetic order is undecided, since the lowest states are too close to rank with confidence. DFT often gives a metal weak moments that the real one lacks, so this one's may not be real."]}, "run_times": {"this_property": ["r²SCAN+rVV10 single point with electric field gradients, 2 runs (16 atoms, spin-polarised): 98 s (6×6×6 k-mesh) and 5.9 min (500 k-points) on 16 vCPUs.", "r²SCAN+rVV10 single point (16 atoms, 6×6×6 k-mesh, spin-polarised): 4.3 min on 16 vCPUs (Intel Xeon).", "Together these used 3.2 vCPU-hours."]}}